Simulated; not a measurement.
{"formula": "ZnFe2O4", "space_group": "Fd-3m", "property": "dielectric response", "method": {"name": "r²SCAN+U (U = 2.5 eV on Fe) finite displacements for the vibrations and the Born charges, by forces and Berry phases, and HSE06 perturbation theory for the electronic permittivity, at 0 K, in its magnetic order and averaged over that order's domains", "program": "dft", "known_error": "In our tests of this method on magnetic insulators in which HSE06 gave a value, most of them with a U, the electronic permittivity was typically 5% from the measured one (12 crystals, whose mean errors reached 10%), and the static one typically 7% (15, many measured at room temperature, whose mean errors reached 21%)."}, "notes": ["Perturbation theory here doesn't take r²SCAN with spin, so the electronic permittivity is HSE06's, on the same structure.", "The indices and the reflectance, at normal incidence, hold well below the gap and above the vibrations, and the polarisability is by Clausius and Mossotti's relation.", "Tensors have x along a and y in the plane of a and b, and a Born tensor is that of the atom at its site's listed position, with a row for each direction of the field.", "The listed frequencies are harmonic, at Γ and transverse, with each degenerate set given once. Stability away from Γ wasn't calculated.", "The remaining notes are on the crystal's structure and ground state.", "In our tests on oxides, the gap in r²SCAN with a U missed measured ones by 0.5 eV on average, and was about as often too wide as too narrow.", "r²SCAN+U can choose the wrong magnetic order, or give one to a crystal that really has none."], "structure": {"origin_choice": 2, "cell": {"a": 8.449}, "sites": [["Zn", "8a", 0.125, 0.125, 0.125], ["Fe", "16d", 0.5, 0.5, 0.5], ["O", "32e", 0.26, 0.26, 0.26]], "relaxed_in": "r²SCAN+U (U = 2.5 eV on Fe)", "starting_structure": "a measured one from the Crystallography Open Database"}, "values": {"static_permittivity": 15.2, "electronic_permittivity": 4.76, "ionic_permittivity": 10.4, "refractive_index": 2.18, "principal_refractive_indices": [2.181, 2.181, 2.181], "birefringence": 0.0, "reflectance_below_the_gap": 0.138, "electronic_polarisability_Å3_per_formula_unit": 10.0, "static_permittivity_tensor": [[15.2, 0, 0], [0, 15.2, 0], [0, 0, 15.2]], "electronic_permittivity_tensor": [[4.76, 0, 0], [0, 4.76, 0], [0, 0, 4.76]], "born_charges_e": [{"site": "Zn", "mean": 2.4}, {"site": "Fe", "mean": 3.45, "tensor": [[3.45, 0.64, 0.64], [0.64, 3.45, 0.64], [0.64, 0.64, 3.45]]}, {"site": "O", "mean": -2.33, "tensor": [[-2.33, -0.02, -0.02], [-0.02, -2.33, -0.02], [-0.02, -0.02, -2.33]]}], "infrared_active_frequencies_cm-1": [168, 319, 357, 523], "permittivity_that_each_adds": [0.16, 5.94, 3.75, 0.55], "other_optical_frequencies_cm-1": [125, 176, 217, 331, 357, 370, 419, 448, 484, 573, 638, 662], "highest_polar_longitudinal_frequency_cm-1": 641}, "measured": ["Measured: highest zone-centre phonon 647 cm⁻¹ (spinel, 300 K, Raman spectroscopy).", "Measured: refractive index 2.36 (franklinite, at 671 nm, approximate, Li light, natural mineral).", "Measured: refractive index 2.36 (franklinite, at 589 nm).", "Measured on ZnFe2O4 (α): static permittivity 43."], "ground_state": {"method": "r²SCAN+U", "program": "dft", "energy_above_hull_meV_per_atom": 0, "magnetic_order": "antiferromagnetic"}, "notes_on_the_results": {"notes": ["Of the 10.4 that the ions add to the mean permittivity, 5.94 comes from the vibration at 319 cm⁻¹ (kinetic energy 56% Fe, 30% O and 14% Zn) and 3.75 from that at 357 cm⁻¹ (49% O and 47% Fe). The lowest vibration that adds 0.1 or more is at 168 cm⁻¹ (53% Zn, 37% Fe and 10% O), and adds 0.16. The polar vibrations' mean frequency, weighted by what each adds and taken over inverse squares, is 330 cm⁻¹.", "The lowest optical vibration's kinetic energy is 92% Fe, and the highest one's 100% O.", "The structure's symmetry forbids piezoelectricity.", "For comparison, the crystal was relaxed again and calculated wholly in PBEsol, with a U of 3.5 eV on Fe. Its volume there is 0.4% smaller. That gives a mean electronic permittivity of 6.33 and a static one of 18.0, with the lowest vibration at 116 cm⁻¹. That relaxation, and any run in PBEsol with phonons or Berry phases, count in this record's times, but not in its values."]}, "run_times": {"this_property": ["r²SCAN+U finite-difference Γ-point phonons with their ground state (28 atoms, 64 k-points, spin-polarised): 16 min on 16 vCPUs (Intel Xeon).", "r²SCAN+U single point with Berry-phase polarisation, 17 runs (28 atoms, 100 k-points, spin-polarised): 86 s to 6.3 min each on 16 vCPUs, summing to 51 min.", "HSE06 single point (28 atoms, 3×3×3 k-mesh, spin-polarised): 2.2 min on 16 vCPUs (AMD EPYC).", "HSE06 DFPT permittivity and Born charges with their ground state (28 atoms, 3×3×3 k-mesh, 144-point k-mesh for the field's response in a reduced basis, 2×2×2 k-mesh for the exact exchange in that response, spin-polarised): 1.8 h on 32 vCPUs (Intel Xeon).", "PBEsol+U single point (28 atoms, 36 k-points, spin-polarised): 45 s on 4 vCPUs (Intel Xeon).", "PBEsol+U single point (28 atoms, 150 k-points, spin-polarised): 73 s on 16 vCPUs (Intel Xeon).", "PBEsol+U relaxation (28 atoms, 36 k-points, spin-polarised, 4 steps): 45 s on 16 vCPUs (Intel Xeon).", "PBEsol+U single point with band energies, 2 runs (28 atoms, 150 k-points, spin-polarised): 2.1 min (bands at 33 k-points) and 3.2 min (bands at 65 k-points) on 16 vCPUs (Intel Xeon).", "PBEsol+U DFPT Γ-point phonons, permittivity and Born charges with their ground state (28 atoms, 72 k-points, 144-point k-mesh for the field's response in a reduced basis, spin-polarised): 18 min on 32 vCPUs (AMD EPYC).", "Together these used 87 vCPU-hours."]}}